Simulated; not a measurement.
{"formula": "BaAu2SiSeS3", "space_group": "P1", "property": "spontaneous polarisation and its reversal", "method": {"name": "r²SCAN+rVV10, with a search for a non-polar structure from which the Berry phase could be followed, at 0 K", "program": "The DFT code, with our own scripts for that search", "known_error": "The error of these figures isn't known, since our tests against measurement counted no such run."}, "notes": ["Of four far references that were found, DFT was given only the two that a learned potential, PET-OMat, chose after relaxing each itself. No value here is the potential's.", "References were sought only in the crystal's primitive cell. An antipolar order that needs a larger cell wasn't tried, and could lie far lower, even below the crystal.", "The search can miss a real ferroelectric, as in our tests it did NaNO₂, which reverses by turning its groups.", "The values leave out spin–orbit coupling."], "caution": "Some of these results are doubtful; see the notes after them.", "values": {"spontaneous_polarisation_μC_per_cm2": null, "switching_barrier_upper_bound_meV_per_atom": null, "polar_well_depth_upper_bound_meV_per_atom": null, "ideal_switching_field_upper_bound_MV_per_cm": null}, "structure": {"cell": {"a": 6.352, "b": 6.367, "c": 6.447, "alpha": 77.94, "beta": 60.27, "gamma": 61.08}, "sites": [["Ba", "1a", 0, 0, 0], ["Au", "1a", 0.4895, 0.3261, 0.6818], ["Au", "1a", 0.5009, 0.692, 0.3294], ["Si", "1a", 0.9874, 0.5014, 0.5129], ["Se", "1a", 0.3658, 0.4876, 0.1703], ["S", "1a", 0.0194, 0.5103, 0.827], ["S", "1a", 0.6451, 0.8274, 0.5206], ["S", "1a", 0.9611, 0.1812, 0.5011]], "relaxed_in": "r²SCAN+rVV10", "starting_structure": "a calculated one from the Open Quantum Materials Database"}, "ground_state": {"method": "r²SCAN+rVV10", "program": "dft", "energy_above_hull_meV_per_atom": 68, "magnetic_order": "none"}, "notes_on_the_results": {"notes": ["This run failed a check, so its figures are only in these notes, as calculated, and aren't given as values. The non-polar structure that was found is so distant that, without a firm path to it, it says little of the polar well.", "No polarisation or barrier is given. The reference is a non-polar structure halfway to the reversed crystal, but it has no gap, or one under 0.15 eV, in r²SCAN+rVV10 (whose gaps are usually too narrow). Each atom is taken straight to a nearby place of its kind in the reversed copy, so routes on which a group turns far, and most on which layers slide, aren't tried.", "Relaxed with its symmetry held, the reference has space group C2/m, and came out 562 meV per atom above the crystal.", "With its own axes and origin, it has a = 11.516 Å, b = 6.331 Å, c = 6.004 Å and beta = 119.04°, with Ba at 2a (0, 0, 0), Au at 4i (0.2425, 0, 0.7039), Si at 2d (0, 0.5, 0.5), Se at 2b (0, 0.5, 0), S at 2c (0, 0, 0.5) and S at 4i (0.3002, 0, 0.3176).", "The reference lies so high that it says little of how firmly the crystal is polar, and no depth is given for the polar well.", "The search found only far references, which take a large shear, or a shift of over 1.2 Å for some atom or 0.56 Å as a root mean square. A real crystal may well not switch by so long a route.", "The remaining notes are on the crystal's structure and ground state.", "At its size, the gap in r²SCAN+rVV10 is typically 20 to 40% too narrow, by our tests, and can be under half the real one."]}, "run_times": {"this_property": ["The learned potential PET-OMat, screening of polarisation-switching paths (8 atoms, 4 paths): 22 s on 4 vCPUs (AMD EPYC).", "r²SCAN+rVV10 relaxation, 5 runs (8 atoms): from 14 s (4×4×4 k-mesh, 9 steps) to 34 s (252 k-points, 8 steps) on 16 vCPUs, summing to 1.9 min.", "r²SCAN+rVV10 single point (8 atoms, 490 k-points): 10 s on 16 vCPUs (AMD EPYC).", "Together these used 34 vCPU-minutes."]}}